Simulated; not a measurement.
{"formula": "CaPt2InSn", "space_group": "P2_1/m", "property": "optical response and colour of a metal", "method": {"name": "r²SCAN", "program": "dft", "known_error": "In our tests on 21 metals, its reflectance near 633 nm missed the measured one by 4 percentage points in the median, but by 19 to 28 in copper, TiN and AuAl₂, and in an earlier test by 38 in VN."}, "notes": ["The spectrum is that of independent particles, without local fields or spin–orbit coupling. The free electrons' damping isn't calculated, but taken as 0.1 eV. The transitions between bands are smeared by 0.1 eV, and their lifetimes, which would smooth peaks and dips, are left out.", "A reflectance is a flat surface's at normal incidence, and the colour is that of its mirror reflection in daylight. They and ε are means over polarisations. The film is free-standing and has that mean ε, and the sunlight is AM1.5G. The sphere is far smaller than the wavelength, and a value for a range is a mean over photon energy.", "The lowest plasmon is taken as the first energy at which ε₁ rises through zero with an ε₂ under 2, or under 5 if that zero is sharp. The strongest peak of energy loss can lie far higher. Over 8 eV ε₁ often grazes zero, so the plasmon can be many eV wide, and another zero could have counted. Its energy hasn't been tested against measurement."], "values": {"unscreened_plasma_energy_of_free_electrons_eV": 4.46, "least_unscreened_plasma_energy_over_polarisations_eV": 3.64, "polarisation_of_plasmon_and_onset": "in the direction in which the crystal conducts best", "lowest_plasmon_eV": 12.04, "interband_onset_eV": null, "reflectance_percent": {"450 nm": 52, "550 nm": 64, "633 nm": 67, "650 nm": 68}, "permittivity_at_633_nm": {"ε1": -11, "ε2": 15}, "interband_ε2": {"0.5 eV": 73, "0.75 eV": 53, "1 eV": 39, "1.25 eV": 30, "1.5 eV": 24, "2 eV": 14, "3 eV": 7.2, "5 eV": 5.7}, "plasmonic_quality_−ε1/ε2_at_633_nm": 0.73, "colour_CIELAB": {"L*": 84, "a*": -3, "b*": 10, "C*": 11}, "sunlight_absorbed_by_an_opaque_piece_percent": 34, "daylight_through_a_10_nm_film_percent": 32, "width_of_hyperbolic_range_eV": 0.0, "absorption_of_a_small_sphere_in_water_um2_per_um3": {"400 to 700 nm": 27, "700 to 1350 nm": 4.4}, "mean_interband_ε2_from_800_to_2500_nm": 42}, "structure": {"cell": {"a": 4.83, "b": 4.553, "c": 10.289, "beta": 95.35}, "sites": [["Ca", "2e", 0.2403, 0.25, 0.2402], ["Pt", "2e", 0.288, 0.25, 0.6345], ["Pt", "2e", 0.8299, 0.25, 0.0014], ["In", "2e", 0.7619, 0.25, 0.5079], ["Sn", "2e", 0.3119, 0.25, 0.8865]], "relaxed_in": "r²SCAN", "starting_structure": "a calculated one from the Open Quantum Materials Database"}, "ground_state": {"method": "r²SCAN", "program": "dft", "energy_above_hull_meV_per_atom": 41, "magnetic_order": "none"}, "notes_on_the_results": {"notes": ["The free electrons' plasma energy is 4.46 eV (5.2 along b, 4.4 at 19° from a and 3.6 at 24° from c). The plasmon is given for light polarised in the direction in which the crystal conducts best. That polarisation's ε₁ first rises through zero at 4.04 eV, but with an ε₂ of 6.1 that is too damped to count as a plasmon. The lowest zero that is sharp, or has little loss, is the plasmon at 12.04 eV.", "For light polarised in the direction in which the crystal conducts best, the ε₂ of the transitions between bands is already over 1 at 0.3 eV, the lowest energy that is looked at, so no onset is given. A clear window, in which it stays under 1 just above the plasmon, is looked for only where the plasmon lies under 5 eV.", "At 633 nm, depending on the polarisation, the reflectance runs from 63 to 71%, a contrast of 9 points by the unrounded values.", "The absorption of a small sphere of it in water has no strong, clear peak between 0.5 and 5 eV, but rises to 79 μm² per μm³ by 5 eV. The sphere's plasmon needs ε₁ near −3.5 and a small ε₂.", "From 3.42 eV to 5.00 eV, ε₁ is negative for one polarisation and positive for another, and that is the widest of several such stretches. But to count as hyperbolic it has to be larger in size than ε₂ in both, and no such range is 0.05 eV wide. Within that stretch it comes nearest at 4.20 eV, where ε is −1.7 + 6.9i at 8° from a and 0.81 + 5.9i nearly perpendicular to the ab plane."]}, "run_times": {"this_property": ["r²SCAN single point with independent-particle optics (10 atoms, 270 k-points, 135-point k-mesh for the optics, 170 bands, k·p interpolation between the k-points): 52 s on 16 vCPUs (AMD EPYC)."]}}